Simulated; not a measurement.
{"formula": "SrEuPBr", "space_group": "R3m", "property": "relaxed structure and formation energy", "method": {"name": "r²SCAN+rVV10", "program": "dft"}, "notes": ["A learned potential took the relaxation's first steps, and DFT finished it. No distortion of lower symmetry was looked for, except any that an order of spins or orbitals brings, so the crystal may be unstable against one.", "The hull is built from a list of measured and predicted phases of these elements, in the same method. Most of those were relaxed by a learned potential and then loosely by DFT, which in a few left the potential's cell as it was.", "Our list of phases has no other structure of this formula, so none was compared.", "r²SCAN can make the volume of a compound of divalent Eu 5% too small."], "caution": "Some of these results are doubtful; see the notes after them.", "values": {"formation_energy_eV_per_atom": -1.821, "energy_above_hull_meV_per_atom": 9, "cohesive_energy_eV_per_atom": 4.16, "band_gap_eV": 0.0, "states_at_fermi_level_per_eV_per_atom": 0.22, "unenhanced_sommerfeld_coefficient_mJ_per_K2_per_mol_of_atoms": 0.52, "density_g_per_cm3": 4.86, "volume_Å3_per_atom": 29.91, "magnetic_order": "ferromagnetic", "kind_of_order_is_decided_in_this_method": false, "net_moment_μB_per_formula_unit": 7.0, "dimensions_of_bonding": 3, "is_polar": true, "nearest_neighbours_Å": {"Eu–P": 2.92, "Sr–P": 2.99, "Eu–Br": 3.26}, "neighbours": {"Sr": "3 P at 2.99 Å and 3 Br at 3.27 Å [SrP₃Br₃ octahedron, angles 84 to 94°]", "Eu": "3 P at 2.92 Å and 3 Br at 3.26 Å [EuP₃Br₃ octahedron, angles 84 to 97°]", "P": "3 Eu at 2.92 Å and 3 Sr at 2.99 Å", "Br": "3 Eu at 3.26 Å and 3 Sr at 3.27 Å"}, "shortest_distances_of_other_pairs_Å": {"Sr–Eu": 3.99}, "lowest_mixture_of_other_formulas": [{"formula": "Eu2PBr", "space_group": "R-3m", "share_of_atoms": 0.5, "formation_energy_eV_per_atom": -1.829, "structure_is_from": "the Materials Project"}, {"formula": "Sr2PBr", "space_group": "R-3m", "share_of_atoms": 0.5, "formation_energy_eV_per_atom": -1.83, "structure_is_from": "Alexandria"}], "energy_above_that_mixture_meV_per_atom": 9}, "structure": {"cell": {"a": 4.369, "c": 21.711}, "sites": [["Sr", "3a", 0, 0, 0], ["Eu", "3a", 0, 0, 0.4756], ["P", "3a", 0, 0, 0.7407], ["Br", "3a", 0, 0, 0.2373]], "relaxed_in": "r²SCAN+rVV10", "before_relaxation": {"source": "a calculated one from the Open Quantum Materials Database", "space_group": "R3m", "cell": {"a": 4.4, "c": 22.005}, "sites": [["Sr", "3a", 0, 0, 0], ["Eu", "3a", 0, 0, 0.4728], ["P", "3a", 0, 0, 0.7389], ["Br", "3a", 0, 0, 0.2341]]}}, "notes_on_the_results": {"notes": ["The states at the Fermi level are averaged over about 0.1 eV. Its bands overlap so little that this average may be what gives it most of them, so they and the Sommerfeld coefficient are only rough.", "Through its 3 P and 3 Br, Sr shares edges with 6 Sr and 6 Eu, and corners with 6 Eu. Through its 3 P and 3 Br, Eu shares edges with 6 Sr and 6 Eu, and corners with 6 Sr.", "The formation energy is relative to fcc Sr (ferromagnetic in r²SCAN+rVV10, unlike the real metal; the moments lower that metal by about 8 meV per Sr atom), distorted bcc Eu (antiferromagnetic in r²SCAN+rVV10), black P (measured enthalpies usually start from red P or else from white P, which lies higher) and solid Br₂.", "The magnetic order is undecided, since the lowest states are too close to rank with confidence.", "It has no gap, as the valence and conduction bands overlap, by at least 0.03 eV. r²SCAN puts europium's filled 4f states too high, which often closes a gap, and then makes its magnetic order unreliable. In that functional the crystal's electrons nearly fill whole bands, so the real one may well be a semiconductor.", "r²SCAN+rVV10 can choose the wrong magnetic order in a metal."], "on_the_method": {"known_error": "On compounds with a large volume per atom in our tests, it missed measured formation enthalpies by 0.06 eV per atom and volumes by 1.7% on average. Its competing phases and elements may have used any of our builds. Put on one zero, their energies agreed within 0.13 meV per atom in nine of ten, but about one magnetic run in fifty ended in another state."}}, "run_times": {"relaxation_and_ground_state": ["The learned potential PET-OMat, first guess at the structure, which DFT may not use (4 atoms): 13 s on 4 vCPUs (AMD EPYC).", "r²SCAN+rVV10 single point, 4 runs (spin-polarised): from 7 s (4 atoms, 108 k-points) to 18 s (8 atoms, 196 k-points, light settings) on 4 vCPUs (AMD EPYC), summing to 50 s.", "r²SCAN+rVV10 single point, 4 runs (spin-polarised): from 12 s (8 atoms, 196 k-points, light settings) to 60 s (8 atoms, 1,024 k-points) on 16 vCPUs (Intel Xeon), summing to 1.8 min.", "r²SCAN+rVV10 relaxation, 3 runs (4 atoms, spin-polarised): from 14 s (392 k-points, 5 steps) to 67 s (2,048 k-points, 4 steps) on 16 vCPUs (Intel Xeon), summing to 1.9 min.", "r²SCAN+rVV10 single point with band energies, 3 runs (4 atoms, 2,048 k-points, spin-polarised): from 21 s (bands at 8 k-points) to 42 s (bands at 663 k-points) on 16 vCPUs (Intel Xeon), summing to 95 s.", "Together these used 88 vCPU-minutes."]}}